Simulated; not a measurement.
{"title": "On CaF₂(111), one Ca atom takes 2 Me₂amd in exchange for the surface's halide", "sort": "ligand exchange", "process": "A model of a step in thermal atomic layer etching. Materials and reagents are varied systematically, so this pair needn't be a known or workable etch.", "surface": "CaF₂(111). The reacting atom is one of the top Ca atoms, chosen for its low coordination. It starts with 7 F as neighbours, of which no F is terminal.", "notation": "Each energy is that of its equation's right side less the left, so it's negative where energy is released. What isn't in square brackets is a gas. Me₂amd is N,N'-dimethylacetamidinate.", "series": [{"series": "On fluorides and fluorinated surfaces, a metal atom takes 2 Me₂amd in exchange for the surface's halide", "what_changes": "the surface", "here": "CaF₂(111)"}, {"series": "On the (111) face of a fluorite difluoride, a metal atom takes 2 Me₂amd in exchange for the surface's halide", "what_changes": "the compound", "here": "CaF₂"}, {"series": "On CaF₂(111), one Ca atom takes 2 of an anionic ligand in exchange for the surface's halide", "what_changes": "the ligand", "here": "Me₂amd"}, {"series": "On CaF₂(111), one Ca atom takes one Me₂amd after another", "what_changes": "their number", "here": 2}, {"series": "On fluorides and fluorinated surfaces, a metal atom takes as many Me₂amd as its valence", "what_changes": "the surface", "here": "CaF₂(111)"}], "method": {"slab": "The slab was cut from the crystal, at r²SCAN+rVV10's lattice, as a stoichiometric and nonpolar one whose ending the learned potential PET-MAD chose. Both its sides were relaxed in r²SCAN+rVV10 before its lowest atoms were held. For this record DFT relaxed all but the 24 held atoms of the slab's 108 (Ca₃₆F₇₂), in a periodic cell of 13.27 by 13.27 Å at 60° (1.52 nm²) that is 27.5 Å high.", "dft": "Plane-wave PAW DFT in our DFT code, with a cutoff of 570 eV (around which the plane waves fade out), the Γ point alone, Gaussian smearing of 0.02 eV and a dipole correction. Each gas is one molecule in a box, at the same cutoff. Structures were converged on r²SCAN+rVV10's own forces, to 0.03 eV/Å unless a doubt says otherwise, by our optimiser, in which a learned potential only chooses the next point. Each energy is then a single point with a search for lower electronic states, magnetic ones included. The values in HSE06-D3(BJ), rev-vdW-DF2, RPBE and ωB97M-V are such single points on r²SCAN+rVV10's structures, and not those methods' own minima or saddles. RPBE has no dispersion term, so can put a state that dispersion binds, as it does a large adsorbed molecule, far too high.", "search": "Each changed surface was searched with the potential PET-MAD-S 1.6, learned from r²SCAN without spin, with D3(BJ) added, in 144 to 480 relaxations from random starts, short hot dynamics, ligands placed anew and hops of anions. Only forms in which every ligand is whole and bonded to the reacting atom, and no other metal atom has moved by over 1.6 Å, were counted. Those counts include a deeper search, from new starts and with more moves of anions, for the surface with 2 Me₂amd on its Ca atom and 2 F fewer and the surface without its Ca atom and 2 F. The vacancy was also searched without the limit on moves, which gained 0.1 eV at most. Molecules' shapes and spins were searched with the learned potential OrbMol-v2. DFT relaxed the lowest one or few of each, and its own lowest is given. A lower form may exist.", "crystal": "The bulk crystal is CaF₂ in the space group Fm-3m, relaxed in r²SCAN+rVV10, with a 7×7×7 mesh of k-points."}, "known_errors": ["This sort missed our check against the temperatures at which chlorosilanes and TiCl₄ begin to etch fluoride powders, which tests only an order. Over 17 cases, the energy of an atom's whole removal from one flat face in r²SCAN+rVV10 put 28 of 38 like pairs (74%) in the measured order, where the mark was 75% and chance gives 50%. Those cases rest on seven slabs, and no other ligand or sort of surface was tested.", "A search with twice the effort and another seed led DFT to a form of one of the changed surfaces over 0.1 eV lower in 11 of 46 repeated cases (by up to 1.33 eV). Those repeats were made without any deeper search. On halides, slabs with 1.5 to 2.1 times the atoms changed 12 cases' energies by 0.076 eV on average (2.1% of their mean size), and by at most 0.22. VASP, on the same structures and where it found the same total moments, changed 26 cases' energies by 0.035 eV on average (1.3% of their mean size), and by at most 0.18. A finer k-mesh changed 24 cases' energies by 0.007 eV on average (0.2% of their mean size), and by at most 0.08.", "With two or more ligands on the atom, one search alone can miss a far lower form. ", "Molecules and crystals passed our check of the changes between like cases, against measured or tabulated enthalpies, which include the vibrations that these energies lack. r²SCAN+rVV10's mean errors, with their shares of the enthalpies' mean size, were 0.17 eV (5%) for 19 sublimations of halides, 0.10 eV (9%) for 13 gaseous dimers and adducts, 0.31 eV (33%) for 9 gas reactions that each exchange two to four F for Cl (half of it from InF₃ alone) and 0.33 eV (35%) for 4 reactions that form gaseous acetylacetonates. In the first two groups its values mostly lie above the enthalpies. On r²SCAN+rVV10's structures the four shares were 4, 8, 50 and 52% in HSE06-D3(BJ); 11, 10, 39 and 46% in rev-vdW-DF2; 43, 42, 41 and 53% in RPBE; 4, 5, 35 and 24% in ωB97M-V.", "Energies are electronic ones, extrapolated to no smearing, with no zero-point, thermal or entropy terms and no spin–orbit coupling. They hold for this slab and coverage, and the slab's size wasn't varied for this case.", "These are differences between minima. No barrier was calculated, nor any decomposition of the ligands, and each gas is the one written molecule, though some would condense or form larger ones."], "values": [{"quantity": "energy to take up the last ligand from its acid", "definition": "[the surface with 1 Me₂amd on its Ca atom and 1 F fewer] + H(Me₂amd) → [the surface with 2 Me₂amd on its Ca atom and 2 F fewer] + HF", "eV": {"r²SCAN+rVV10": 1.19, "HSE06-D3(BJ)": 1.04, "rev-vdW-DF2": 1.22, "RPBE": 2.11, "ωB97M-V": 1.16}, "agreement": "The 4 methods with dispersion agree on the sign, and span 0.18 eV, or 15% of r²SCAN+rVV10's value. RPBE, without dispersion, has the same sign as r²SCAN+rVV10."}, {"quantity": "energy for the atom to leave with its ligands", "definition": "[the surface with 2 Me₂amd on its Ca atom and 2 F fewer] → [the surface without its Ca atom and 2 F] + Ca(Me₂amd)₂", "eV": {"r²SCAN+rVV10": 4.68, "HSE06-D3(BJ)": 4.77, "rev-vdW-DF2": 4.05, "RPBE": 1.54, "ωB97M-V": 4.77}, "agreement": "The 4 methods with dispersion agree on the sign, and span 0.72 eV, or 15% of r²SCAN+rVV10's value. RPBE, without dispersion, has the same sign as r²SCAN+rVV10."}, {"quantity": "energy for the atom to leave as its plain halide", "definition": "[the starting surface] → [the surface without its Ca atom and 2 F] + CaF₂", "eV": {"r²SCAN+rVV10": 6.55, "HSE06-D3(BJ)": 6.46, "rev-vdW-DF2": 5.92, "RPBE": 4.75, "ωB97M-V": 6.66}, "agreement": "The 4 methods with dispersion agree on the sign, and span 0.74 eV, or 11% of r²SCAN+rVV10's value. RPBE, without dispersion, has the same sign as r²SCAN+rVV10."}, {"quantity": "energy of the whole removal from this site", "definition": "[the starting surface] + 2 H(Me₂amd) → [the surface without its Ca atom and 2 F] + Ca(Me₂amd)₂ + 2 HF", "eV": {"r²SCAN+rVV10": 7.2, "HSE06-D3(BJ)": 6.97, "rev-vdW-DF2": 6.64, "RPBE": 5.65, "ωB97M-V": 7.26}, "agreement": "The 4 methods with dispersion agree on the sign, and span 0.62 eV, or 9% of r²SCAN+rVV10's value. RPBE, without dispersion, has the same sign as r²SCAN+rVV10."}, {"quantity": "energy of the whole removal from the bulk crystal", "definition": "[one Ca atom's share of the bulk crystal] + 2 H(Me₂amd) → Ca(Me₂amd)₂ + 2 HF", "eV": {"r²SCAN+rVV10": 5.26, "HSE06-D3(BJ)": 5.08, "rev-vdW-DF2": 4.84, "RPBE": 4.1, "ωB97M-V": 5.2}, "agreement": "The 4 methods with dispersion agree on the sign, and span 0.42 eV, or 8% of r²SCAN+rVV10's value. RPBE, without dispersion, has the same sign as r²SCAN+rVV10."}], "notes": ["In the search for the surface with 2 Me₂amd on its Ca atom and 2 F fewer, the learned potential met a form 0.28 eV below its own lowest, in which a ligand broke up or bonded to another atom than a metal's, and which DFT didn't calculate. That form was passed over, so the state may be metastable."], "states": {"about": "All of these are r²SCAN+rVV10's, unless a key names another method. An atom's number is its place in the cell, and a bonded neighbour is any atom within about 1.3 times the sum of the covalent radii. A slab's gap and edges are those of the whole thin slab at its k-points, surface states and underside included, so they aren't the material's own. Where a molecule has no bound empty level, its LUMO is a state of its box. The dipole is the whole cell's, and is positive where its positive end is on top. Numbers differ from state to state. Positions are those of the reacting atom, its ligands and their bonded neighbours, or of the atoms around a vacancy, with the vacuum along +z.", "each": [{"state": "the starting surface", "formula": "Ca₃₆F₇₂", "bonded_neighbours_Å": {"Ca16": "F64 2.33, F96 2.35, F65 2.35, F86 2.35, F84 2.35, F67 2.35, F87 2.35"}, "bonds_that_tie_it_to_the_surface_Å": {"Ca16": [2.33, 2.35, 2.35, 2.35, 2.35, 2.35, 2.35]}, "bader_charges_e": {"Ca16": 1.7}, "gap_eV": {"r²SCAN+rVV10": 7.54, "HSE06-D3(BJ)": 8.63}, "band_edges_from_the_vacuum_eV": {"r²SCAN+rVV10": {"highest_filled": -8.5, "lowest_empty": -0.96}, "HSE06-D3(BJ)": {"highest_filled": -9.56, "lowest_empty": -0.93}}, "dipole_e_Å": 0.03, "positions_Å": "Ca16 9.95 9.58 13.05; F64 9.95 9.58 10.71; F65 7.74 9.58 12.25; F67 11.06 7.66 12.26; F84 11.06 11.49 12.26; F86 8.85 7.66 13.84; F87 12.16 9.58 13.84; F96 8.85 11.49 13.85"}, {"state": "the surface with 1 Me₂amd on its Ca atom and 1 F fewer", "formula": "Ca₃₆C₄H₉N₂F₇₁", "bonded_neighbours_Å": {"Ca16": "F86 2.32, F84 2.33, F95 2.34, F67 2.34, F65 2.36, F64 2.40, N108 2.69"}, "bonds_that_tie_it_to_the_surface_Å": {"Ca16": [2.32, 2.33, 2.34, 2.34, 2.36, 2.4]}, "ligands'_bonds_to_metal_atoms_Å": ["Me₂amd: N108–Ca16 2.69, N108–Ca24 2.66, N112–Ca34 2.35"], "rise_from_its_starting_place_Å": 0.1, "bader_charges_e": {"Ca16": 1.69, "N108": -1.29, "N112": -1.32, "sum over the ligands": -0.79}, "gap_eV": {"r²SCAN+rVV10": 3.96, "HSE06-D3(BJ)": 4.49}, "dipole_e_Å": 0.21}, {"state": "the surface with 2 Me₂amd on its Ca atom and 2 F fewer", "formula": "Ca₃₆C₈H₁₈N₄F₇₀", "other_starts_relaxed_by_dft_lie_higher_by_eV": [0.27, 0.31, 0.31], "bonded_neighbours_Å": {"Ca16": "F63 2.30, F84 2.33, F67 2.34, F65 2.36, F64 2.46, N107 2.60, N122 2.66"}, "bonds_that_tie_it_to_the_surface_Å": {"Ca16": [2.3, 2.33, 2.34, 2.36, 2.46]}, "ligands'_bonds_to_metal_atoms_Å": ["Me₂amd: N107–Ca16 2.60, N107–Ca36 2.67, N111–Ca33 2.35", "Me₂amd: N122–Ca16 2.66, N122–Ca24 2.65, N126–Ca34 2.37"], "rise_from_its_starting_place_Å": 0.18, "bader_charges_e": {"Ca16": 1.67, "N107": -1.29, "N111": -1.31, "N122": -1.29, "N126": -1.31, "sum over the ligands": -1.57}, "gap_eV": {"r²SCAN+rVV10": 3.88, "HSE06-D3(BJ)": 4.36}, "band_edges_from_the_vacuum_eV": {"r²SCAN+rVV10": {"highest_filled": -4.53, "lowest_empty": -0.65}, "HSE06-D3(BJ)": {"highest_filled": -5.05, "lowest_empty": -0.69}}, "dipole_e_Å": 0.31, "positions_Å": "Ca16 9.91 9.47 13.23; Ca24 13.26 7.58 13.11; Ca33 10.05 13.54 13.07; Ca34 13.31 11.65 13.07; Ca36 6.59 11.44 13.15; F63 8.77 7.54 13.74; F64 9.95 9.56 10.77; F65 7.75 9.61 12.30; F67 11.09 7.68 12.30; F84 10.99 11.39 12.46; N107 8.40 10.68 14.96; C108 7.79 9.58 15.72; C109 9.12 11.54 15.71; C110 9.45 11.20 17.15; N111 9.55 12.67 15.19; C112 10.25 13.60 16.06; H113 8.49 8.79 16.02; H114 7.29 9.93 16.63; H115 7.01 9.12 15.13; H116 8.67 11.58 17.83; H117 10.39 11.65 17.45; H118 9.51 10.13 17.31; H119 10.39 14.55 15.53; H120 9.69 13.84 16.97; H121 11.25 13.25 16.34; N122 11.77 8.74 14.98; C123 11.17 7.63 15.73; C124 12.49 9.60 15.73; C125 12.81 9.25 17.17; N126 12.93 10.72 15.22; C127 13.63 11.65 16.09; H128 11.87 6.83 15.99; H129 10.70 7.96 16.66; H130 10.37 7.19 15.14; H131 12.02 9.59 17.84; H132 13.74 9.72 17.50; H133 12.91 8.17 17.32; H134 13.74 12.61 15.57; H135 13.10 11.86 17.02; H136 14.65 11.32 16.35"}, {"state": "H(Me₂amd)", "formula": "C₄H₁₀N₂", "other_starts_relaxed_by_dft_lie_higher_by_eV": [0.05], "bonded_neighbours_Å": {"H1": "N2 1.00"}, "bader_charges_e": {"H1": 0.39, "N6": -1.24}}, {"state": "HF", "formula": "HF", "bonded_neighbours_Å": {"H1": "F2 0.92"}, "bader_charges_e": {"H1": 0.72, "F2": -0.72}}, {"state": "the surface without its Ca atom and 2 F", "formula": "Ca₃₅F₇₀", "other_starts_relaxed_by_dft_lie_higher_by_eV": [0.26, 0.45], "bonded_neighbours_Å": {"F64": "Ca30 2.25, Ca35 2.25, Ca14 2.38", "F63": "Ca14 2.24, Ca31 2.25, Ca15 2.25", "F66": "Ca21 2.21, Ca23 2.29, Ca15 2.33", "F83": "Ca32 2.21, Ca33 2.29, Ca31 2.33", "F93": "Ca33 2.21, Ca23 2.21", "Ca23": "F93 2.21, F66 2.29, F84 2.37, F37 2.38, F44 2.39, F48 2.43, F86 2.49", "Ca33": "F93 2.21, F83 2.29, F85 2.37, F72 2.38, F44 2.39, F70 2.43, F92 2.49", "Ca35": "F71 2.22, F64 2.25, F74 2.26, F87 2.30, F78 2.31, F90 2.33"}, "gap_eV": {"r²SCAN+rVV10": 6.36, "HSE06-D3(BJ)": 7.39}, "dipole_e_Å": 0.2, "positions_Å": "Ca23 -0.04 7.70 13.10; Ca33 -0.04 11.45 13.10; Ca35 6.43 11.42 12.96; F63 9.95 9.58 10.56; F64 7.56 9.57 12.35; F66 -2.18 7.48 12.32; F83 -2.18 11.68 12.31; F93 -0.58 9.58 14.14"}, {"state": "Ca(Me₂amd)₂", "formula": "CaC₈H₁₈N₄", "bonded_neighbours_Å": {"Ca1": "N2 2.32, N21 2.32, N17 2.33, N6 2.33, C19 2.72, C4 2.72"}, "bader_charges_e": {"Ca1": 1.6, "N2": -1.32, "N6": -1.32, "N17": -1.32, "N21": -1.32}, "homo_lumo_gap_eV": {"r²SCAN+rVV10": 3.85, "HSE06-D3(BJ)": 4.21}, "positions_Å": "Ca1 10.24 9.29 10.36; N2 8.04 9.31 11.09; C3 6.64 9.49 10.79; C4 8.40 9.00 12.34; C5 7.34 8.85 13.41; N6 9.70 8.84 12.58; C7 10.16 8.51 13.91; H8 6.03 8.60 10.99; H9 6.18 10.32 11.34; H10 6.53 9.72 9.72; H11 7.77 8.64 14.39; H12 6.75 9.76 13.49; H13 6.65 8.05 13.15; H14 9.76 7.55 14.28; H15 9.92 9.27 14.66; H16 11.24 8.41 13.89; N17 11.71 10.61 9.14; C18 12.28 11.92 8.92; C19 12.09 9.58 8.39; C20 13.11 9.71 7.28; N21 11.53 8.40 8.65; C22 11.91 7.25 7.85; H23 11.85 12.62 9.64; H24 12.06 12.33 7.92; H25 13.37 11.95 9.06; H26 12.68 9.36 6.34; H27 13.97 9.07 7.49; H28 13.45 10.73 7.15; H29 11.67 7.36 6.79; H30 12.98 7.02 7.92; H31 11.37 6.37 8.21"}, {"state": "CaF₂", "formula": "CaF₂", "bonded_neighbours_Å": {"Ca1": "F3 1.98, F2 1.98"}, "bader_charges_e": {"Ca1": 1.65, "F3": -0.82}}]}, "run_times": ["r²SCAN+rVV10 relaxation in our DFT code, with the learned potential PET-MAD choosing the steps, 12 runs (105 to 136 atoms): 29 to 94 s each on 16 vCPUs (AMD EPYC).", "r²SCAN+rVV10 single point in our DFT code, with a search for lower electronic states, 12 runs (105 to 136 atoms): 48 to 433 s each on 16 vCPUs (AMD EPYC, Intel Xeon).", "search for low forms with the learned potential PET-MAD and D3(BJ), 7 runs (105 to 136 atoms): 1,337 to 4,263 s each on 16 vCPUs (AMD EPYC, Intel Xeon).", "search for low forms with the learned potential PET-MAD and D3(BJ) (108 atoms): 2,636 s on 32 vCPUs (AMD EPYC).", "rev-vdW-DF2 single point in our DFT code, with a search for lower electronic states, 5 runs (105 to 136 atoms): 33 to 66 s each on 16 vCPUs (AMD EPYC).", "RPBE single point in our DFT code, with a search for lower electronic states, 5 runs (105 to 136 atoms): 28 to 181 s each on 16 vCPUs (AMD EPYC, Intel Xeon).", "HSE06-D3(BJ) single point in our DFT code, with a search for lower electronic states, 2 runs (108 to 122 atoms): 13 to 18 s each on one H100.", "ωB97M-V single point in our DFT code, with a search for lower electronic states, 3 runs (105 to 108 atoms): 31 to 35 s each on one H200.", "ωB97M-V single point in our DFT code, with a search for lower electronic states (122 atoms): 47 s on one H100.", "HSE06-D3(BJ) single point in our DFT code, with a search for lower electronic states (136 atoms): 450 s on 16 vCPUs (Intel Xeon 6975P-C).", "ωB97M-V single point in our DFT code, with a search for lower electronic states (136 atoms): 2,279 s on 16 vCPUs (AMD EPYC 9755).", "search for a molecule's low forms with the learned potential OrbMol-v2, 4 runs (2 to 31 atoms): 8 to 175 s each on 8 vCPUs (AMD EPYC).", "r²SCAN+rVV10 relaxation of a molecule in our DFT code, with the learned potential OrbMol-v2 choosing the steps, 5 runs (2 to 31 atoms): 12 to 46 s each on 16 vCPUs (AMD EPYC).", "r²SCAN+rVV10 single point of a molecule in our DFT code, with a search for lower electronic states, 4 runs (2 to 16 atoms): 32 to 47 s each on 8 vCPUs (AMD EPYC).", "rev-vdW-DF2 single point of a molecule in our DFT code, with a search for lower electronic states, 3 runs (2 to 16 atoms): 18 to 47 s each on 8 vCPUs (AMD EPYC).", "RPBE single point of a molecule in our DFT code, with a search for lower electronic states, 3 runs (2 to 16 atoms): 9 to 29 s each on 8 vCPUs (AMD EPYC).", "HSE06-D3(BJ) single point of a molecule in our DFT code, with a search for lower electronic states (16 atoms): 27 s on 16 vCPUs (AMD EPYC).", "ωB97M-V single point of a molecule in our DFT code, with a search for lower electronic states (16 atoms): 129 s on 16 vCPUs (AMD EPYC).", "HSE06-D3(BJ) single point of a molecule in our DFT code, with a search for lower electronic states, 2 runs (2 to 3 atoms): 19 to 27 s each on 8 vCPUs (AMD EPYC).", "ωB97M-V single point of a molecule in our DFT code, with a search for lower electronic states, 2 runs (2 to 3 atoms): 57 to 66 s each on 8 vCPUs (AMD EPYC).", "HSE06-D3(BJ) single point in our DFT code, with a search for lower electronic states, 2 runs (105 atoms): 15 to 19 s each on one H200.", "r²SCAN+rVV10 single point of a molecule in our DFT code, with a search for lower electronic states (31 atoms): 58 s on 16 vCPUs (AMD EPYC).", "rev-vdW-DF2 single point of a molecule in our DFT code, with a search for lower electronic states (31 atoms): 38 s on 16 vCPUs (AMD EPYC).", "RPBE single point of a molecule in our DFT code, with a search for lower electronic states (31 atoms): 19 s on 16 vCPUs (AMD EPYC).", "HSE06-D3(BJ) single point of a molecule in our DFT code, with a search for lower electronic states (31 atoms): 13 s on one H200.", "ωB97M-V single point of a molecule in our DFT code, with a search for lower electronic states (31 atoms): 32 s on one H200.", "r²SCAN+rVV10 single point of the bulk crystal in our DFT code, with a search for lower electronic states (3 atoms): 4 s on 16 vCPUs (AMD EPYC).", "rev-vdW-DF2 single point of the bulk crystal in our DFT code, with a search for lower electronic states (3 atoms): 3 s on 16 vCPUs (AMD EPYC).", "RPBE single point of the bulk crystal in our DFT code, with a search for lower electronic states (3 atoms): 4 s on 16 vCPUs (AMD EPYC).", "HSE06-D3(BJ) single point of the bulk crystal in our DFT code, with a search for lower electronic states (3 atoms): 34 s on 16 vCPUs (AMD EPYC).", "ωB97M-V single point of the bulk crystal in our DFT code, with a search for lower electronic states (3 atoms): 17 s on one H200."]}